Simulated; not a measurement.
{"formula": "MgPd5P", "space_group": "P4/mmm", "property": "phonon spectrum", "method": {"name": "harmonic phonons by finite displacements in r²SCAN", "program": "The DFT code for the forces and phonopy 4.13 for the interpolation, with our own scripts for the force constants and sums", "known_error": "In our tests on crystals that r²SCAN makes metals without moments, the entropy at 298 K was typically 2% from the measured one and at worst 13% too low (13 crystals), the highest optical frequency at Γ, without any longitudinal shift, typically 4% and at worst 14% (14), and the zone's boundary wasn't tested."}, "notes": ["The force constants are from frozen waves at 6 distinct wavevectors, on a superlattice that is at least 7 Å across.", "The electrons are smeared by 0.15 eV, which weakens any anomaly that comes from the Fermi surface.", "On a superlattice under 10 Å across the displacements may be off by 5% or more, since it has few of the long waves on which they rest.", "The sums over the modes are given whether or not the crystal survives to each temperature, and leave out anharmonicity, thermal expansion and the electrons' part.", "The k-points can move a metal's low modes far: in our tests a denser mesh raised one by half in one metal, and made a large imaginary one real in another.", "An instability that the Fermi surface causes between the calculated wavevectors could be missed, as could a weak one to a uniform strain.", "The Debye temperature is that of a Debye spectrum with the same mean frequency, and can lie far from the usual one, which rests on the sound waves.", "The dispersion's lines are in the reciprocal axes of the conventional cell, and run from Γ up to the wave that doubles the primitive cell. A point with * is interpolated, which is least sure for the lowest branches, and can make a real mode imaginary. On a superlattice under 10 Å across, a low mode with * can be off by half or more, as one was in our test of HfVGe."], "values": {"has_imaginary_modes": false, "highest_frequency_cm-1": 335, "optical_frequencies_at_gamma_cm-1": [84, 84, 110, 121, 121, 167, 167, 170, 170, 176, 202, 202, 242, 248, 248, 292, 292, 314], "frequencies_at_zone_boundary_cm-1": {"Z": [44, 44, 63, 63, 98, 115, 127, 127, 128, 161, 179, 179, 185, 200, 200, 249, 249, 249, 290, 290, 316], "A": [56, 63, 83, 83, 88, 106, 118, 118, 149, 158, 158, 160, 166, 183, 235, 245, 251, 251, 302, 327, 327], "M": [59, 63, 86, 94, 94, 107, 116, 116, 130, 149, 149, 165, 174, 186, 231, 244, 254, 254, 307, 326, 326], "X": [75, 102, 106, 109, 130, 132, 133, 140, 142, 150, 160, 169, 170, 180, 182, 239, 247, 255, 282, 299, 335], "R": [85, 88, 119, 124, 125, 132, 136, 138, 140, 148, 152, 152, 178, 179, 191, 241, 247, 252, 279, 294, 335]}, "dispersion_cm-1": {"(ζ, 0, 0)": {"ζ = 0": [0, 0, 0, 84, 84, 110, 121, 121, 167, 167, 170, 170, 176, 202, 202, 242, 248, 248, 292, 292, 314], "ζ = 1/8*": [24, 34, 50, 88, 91, 110, 120, 124, 164, 165, 168, 169, 184, 199, 199, 242, 247, 249, 290, 297, 312], "ζ = 1/4*": [47, 65, 93, 99, 108, 110, 118, 131, 158, 161, 162, 165, 191, 191, 191, 241, 247, 251, 287, 306, 312], "ζ = 3/8*": [66, 92, 105, 110, 116, 128, 130, 135, 146, 153, 162, 165, 178, 183, 189, 240, 247, 254, 283, 301, 328], "ζ = 1/2": [75, 102, 106, 109, 130, 132, 133, 140, 142, 150, 160, 169, 170, 180, 182, 239, 247, 255, 282, 299, 335]}, "(ζ, ζ, 0)": {"ζ = 0": [0, 0, 0, 84, 84, 110, 121, 121, 167, 167, 170, 170, 176, 202, 202, 242, 248, 248, 292, 292, 314], "ζ = 1/8*": [34, 35, 77, 83, 104, 110, 118, 126, 160, 163, 164, 171, 189, 189, 202, 242, 246, 251, 295, 297, 310], "ζ = 1/4*": [58, 70, 79, 110, 112, 118, 134, 145, 146, 154, 155, 161, 161, 196, 206, 242, 246, 256, 304, 306, 309], "ζ = 3/8*": [68, 72, 97, 101, 106, 107, 116, 119, 135, 152, 152, 161, 179, 183, 222, 243, 251, 255, 305, 320, 321], "ζ = 1/2": [59, 63, 86, 94, 94, 107, 116, 116, 130, 149, 149, 165, 174, 186, 231, 244, 254, 254, 307, 326, 326]}, "(0, 0, ζ)": {"ζ = 0": [0, 0, 0, 84, 84, 110, 121, 121, 167, 167, 170, 170, 176, 202, 202, 242, 248, 248, 292, 292, 314], "ζ = 1/8*": [14, 14, 30, 82, 82, 110, 122, 122, 163, 166, 172, 172, 178, 202, 202, 243, 248, 248, 291, 291, 314], "ζ = 1/4*": [27, 27, 59, 75, 75, 112, 124, 124, 152, 165, 175, 175, 182, 201, 201, 246, 248, 248, 291, 291, 315], "ζ = 3/8*": [39, 39, 68, 68, 84, 114, 126, 126, 138, 162, 178, 178, 184, 200, 200, 248, 249, 249, 290, 290, 316], "ζ = 1/2": [44, 44, 63, 63, 98, 115, 127, 127, 128, 161, 179, 179, 185, 200, 200, 249, 249, 249, 290, 290, 316]}}, "density_of_states": {"bin_width_cm-1": 20, "percent_of_modes": [0, 0, 2, 6, 8, 11, 11, 11, 11, 8, 2, 1, 14, 0, 5, 6, 3]}, "mean_frequency_cm-1": 175, "mean_frequency_by_element_cm-1": {"Mg": 234, "Pd": 141, "P": 282}, "debye_temperature_of_the_mean_frequency_K": 335, "widest_gap_cm-1": 23, "branch_groups": [{"branches": 18, "range_cm-1": [0, 256], "kinetic_energy_percent": {"Pd": 81, "Mg": 17}}, {"branches": 3, "range_cm-1": [279, 335], "kinetic_energy_percent": {"P": 84, "Pd": 15}}], "zero_point_energy_meV_per_atom": 32.5, "vibrational_free_energy_meV_per_atom": {"50 K": 32, "100 K": 29, "200 K": 10, "298 K": -18, "600 K": -149, "1000 K": -383}, "vibrational_entropy_J_per_K_mol_atoms": {"50 K": 3.0, "100 K": 10.6, "200 K": 23.6, "298 K": 32.6, "600 K": 49.4, "1000 K": 62.0}, "isochoric_heat_capacity_J_per_K_mol_atoms": {"50 K": 6.7, "100 K": 15.3, "200 K": 21.6, "298 K": 23.3, "600 K": 24.5, "1000 K": 24.8}, "isochoric_specific_heat_at_298_K_J_per_g_K": 0.278, "mean_on_site_force_constant_N_per_m": {"Mg": 81, "Pd": 142, "P": 152}, "rms_displacement_along_one_axis_at_298_K_Å": {"Mg": 0.09, "Pd": 0.076, "P": 0.073}, "rms_displacement_along_one_axis_at_0_K_Å": {"Mg": 0.056, "Pd": 0.036, "P": 0.046}, "rms_displacement_by_axis_at_298_K_Å": {"Mg": {"c": 0.089, "perpendicular to c": 0.09}, "Pd": {"c": 0.075, "perpendicular to c": 0.077}, "P": {"c": 0.079, "perpendicular to c": 0.07}}}, "structure": {"cell": {"a": 3.907, "c": 6.91}, "sites": [["Mg", "1a", 0, 0, 0], ["Pd", "1c", 0.5, 0.5, 0], ["Pd", "4i", 0, 0.5, 0.2962], ["P", "1d", 0.5, 0.5, 0.5]], "relaxed_in": "r²SCAN", "starting_structure": "a calculated one from the Materials Project"}, "ground_state": {"method": "r²SCAN", "program": "dft", "energy_above_hull_meV_per_atom": 0, "magnetic_order": "none"}, "notes_on_the_results": {"notes": ["The zone's boundary is listed only where a wave doubles the cell. The softest mode there has 94% of its kinetic energy on Pd, and moves the atoms mostly perpendicular to c."]}, "run_times": {"this_property": ["r²SCAN single point (7 atoms, 1,024 k-points): 17 s on 4 vCPUs (Intel Xeon).", "r²SCAN single point, 25 runs: from 21 s (7 atoms, 1,024 k-points) to 1.9 min (14 atoms, 512 k-points) on 16 vCPUs, summing to 23 min.", "phonopy, phonon spectrum and thermal properties from given force constants (7 atoms): 1 s on 4 vCPUs (AMD EPYC).", "phonopy, phonon density of states from given force constants (7 atoms): 1 s on 4 vCPUs (AMD EPYC).", "phonopy, phonon dispersion from given force constants (7 atoms): 1 s on 4 vCPUs (AMD EPYC).", "Together these used 6.2 vCPU-hours."]}}